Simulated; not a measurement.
{"formula": "CaZr4(PO4)6", "space_group": "R-3", "property": "effective masses", "method": {"name": "r²SCAN without spin–orbit coupling or phonons, as the bare bands' conductivity masses, averaged over each edge's carriers at 300 K", "program": "The DFT code and BoltzTraP2 26.3.1"}, "notes": ["A carrier's mass is the harmonic mean over directions.", "The distance to the next band is the least at one k-point, among the states within 0.1 eV of the edge.", "A density-of-states mass gives the effective density of states at 300 K, and can lie under the conductivity mass where a band isn't parabolic.", "Coordinates of k are in the reciprocal axes of the conventional cell.", "The remaining notes are on the crystal's structure and ground state.", "The gap in r²SCAN is typically 20 to 30% too narrow, by our tests."], "caution": "Some of these results are doubtful; see the notes after them.", "values": {"electron_mass_mₑ": 13, "electron_masses_by_direction_mₑ": {"in the ab plane": 25, "along c": 6.9}, "electron_density_of_states_mass_mₑ": 12, "effective_density_of_conduction_states_at_300_K_per_cm3": 1e+21, "conduction_bottom_at": "zone-boundary point k = (0, 0, 1.5)", "distance_to_the_next_conduction_band_eV": 0.04, "hole_mass_mₑ": 6.0, "hole_masses_by_direction_mₑ": {"in the ab plane": 4.2, "along c": 48}, "hole_density_of_states_mass_mₑ": 5.9, "effective_density_of_valence_states_at_300_K_per_cm3": 3.6e+20, "valence_top_at": "Γ", "distance_to_the_next_valence_band_eV": 0.0}, "structure": {"cell": {"a": 8.857, "c": 22.641}, "sites": [["Ca", "3a", 0, 0, 0], ["Zr", "6c", 0, 0, 0.1485], ["Zr", "6c", 0, 0, 0.3613], ["P", "18f", 0.0109, 0.293, 0.7469], ["O", "18f", 0.0086, 0.1964, 0.8036], ["O", "18f", 0.0131, 0.8302, 0.917], ["O", "18f", 0.0406, 0.2132, 0.4096], ["O", "18f", 0.042, 0.2088, 0.6932]], "relaxed_in": "r²SCAN", "starting_structure": "a calculated one from the Materials Project"}, "ground_state": {"method": "r²SCAN", "program": "dft", "energy_above_hull_meV_per_atom": 0, "magnetic_order": "none"}, "notes_on_the_results": {"on_the_method": {"known_error": "We have no test on bands as narrow as its electrons' and holes', whose masses depend strongly on the functional, and whose real carriers often hop as small polarons."}}, "run_times": {"this_property": ["r²SCAN single point with band energies, 5 runs (35 atoms, 25 k-points): from 10 s (bands at 23 k-points) to 75 s (bands at 320 k-points) on 16 vCPUs, summing to 3.5 min.", "r²SCAN single point with band energies (35 atoms, 25 k-points, bands at 1 k-point): 8 s on 4 vCPUs (AMD EPYC).", "BoltzTraP2, band interpolation and Boltzmann transport (35 atoms, 14 bands, 223 irreducible k-points): 5 s on 4 vCPUs (AMD EPYC).", "Together these used 57 vCPU-minutes."]}}